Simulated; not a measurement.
{"formula": "CdIn4As4Se", "space_group": "R3m", "property": "surface energy and band edges", "of": {"face": "(0 1 -1 2)", "terminations": ["In, with Se at 0.36 Å, In at 0.74 Å, As at 1.11 Å and In at 1.48 Å beneath it as cut", "As, with Cd at 0.36 Å, As at 0.74 Å, In at 1.11 Å and As at 1.48 Å beneath it as cut"]}, "method": {"name": "r²SCAN+rVV10 on a slab", "program": "dft"}, "notes": ["The cut breaks 5.2 In–As (2.62 to 2.63 Å) and 2.6 Cd–Se (2.68 Å) bonds per nm², for the two new faces together.", "The slab's two sides differ, so its energy and stress are their means, and any pair of numbers is in the order of the terminations.", "The slab is bare and stoichiometric. A learned potential (PET-OMat) chose its cut."], "caution": "Some of these results are doubtful; see the notes after them.", "values": {"mean_surface_energy_J_per_m2": null, "ionisation_energy_eV": null, "electron_affinity_eV": null}, "structure": {"cell": {"a": 4.299, "c": 52.852}, "sites": [["Cd", "3a", 0, 0, 0], ["In", "3a", 0, 0, 0.1983], ["In", "3a", 0, 0, 0.3986], ["In", "3a", 0, 0, 0.5978], ["In", "3a", 0, 0, 0.7984], ["As", "3a", 0, 0, 0.049], ["As", "3a", 0, 0, 0.2484], ["As", "3a", 0, 0, 0.4488], ["As", "3a", 0, 0, 0.8486], ["Se", "3a", 0, 0, 0.6474]], "relaxed_in": "r²SCAN+rVV10", "starting_structure": "a calculated one, made by putting other elements into a structure from the Materials Project or the Crystallography Open Database and relaxing it with the learned potential PET-OMat", "slab": {"atoms": 50, "thickness_A": 18.4, "surface_cell": {"a": 4.3, "b": 17.79, "gamma": 90.0}}}, "ground_state": {"method": "r²SCAN+rVV10", "program": "dft", "energy_above_hull_meV_per_atom": 8, "magnetic_order": "none"}, "notes_on_the_results": {"notes": ["As cut, the slab seems to have an electric field inside, from a polar cut or from charge that passes between its sides, and it wasn't relaxed. Another termination of this face needn't have one. Such a field tilts a slab's levels, and makes its energy depend on its thickness. So its figures are unreliable, and none is given as a value.", "The remaining notes are on the crystal's structure and ground state.", "In r²SCAN+rVV10, a gap as narrow as this crystal's is often half the real one, or less."], "on_the_method": {"known_error": "None applies, since it gives no value."}}, "run_times": {"this_property": ["The learned potential PET-OMat, first guess at the structure, which DFT may not use (10 atoms): 8 s on 4 vCPUs (AMD EPYC).", "The learned potential PET-OMat, screening and relaxations of candidate slabs, 4 runs (at most 128 atoms): from 54 s (1 face) to 5.0 min (14 faces) on 16 vCPUs, summing to 8.4 min.", "r²SCAN+rVV10 relaxation in a fixed cell, 4 runs (6 k-points, cell with vacuum): from 74 s (50 atoms, 4 steps) to 2.7 min (80 atoms, 6 steps) on 16 vCPUs (AMD EPYC), summing to 7.9 min.", "r²SCAN+rVV10 single point, 3 runs: from 24 s (10 atoms, 128 k-points) to 2.1 min (50 atoms, 8 k-points, cell with vacuum) on 4 vCPUs, summing to 3.3 min.", "r²SCAN+rVV10 single point, 20 runs: from 18 s (10 atoms, 112 k-points) to 15 min (100 atoms, 28 k-points, cell with vacuum) on 16 vCPUs, summing to 70 min.", "r²SCAN+rVV10 single point with band energies, 2 runs (80 atoms, cell with vacuum): 4.5 min (7 k-points, bands at 15 k-points) and 6.0 min (8 k-points, bands at 17 k-points) on 16 vCPUs (AMD EPYC).", "r²SCAN+rVV10 single point with band energies, 2 runs (10 atoms, bands at 1 k-point): 11 s (100 k-points) and 14 s (64 k-points) on 4 vCPUs (AMD EPYC).", "HSE06 single point (10 atoms, 64 k-points): 30 s on 16 vCPUs (AMD EPYC).", "HSE06 single point with band energies (10 atoms, 64 k-points, bands at 3 k-points): 44 s on 16 vCPUs (AMD EPYC).", "HSE06 single point (50 atoms, 3 k-points, cell with vacuum): 37 min on 16 vCPUs (AMD EPYC).", "HSE06 single point (50 atoms, 4 k-points, cell with vacuum): 49 min on 32 vCPUs (AMD EPYC).", "Together these used 62 vCPU-hours.", "These runs were for 6 cuts of its faces together."]}}